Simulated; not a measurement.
{"formula": "AgTaO3", "space_group": "R3c", "property": "relaxed structure and ground state", "method": {"name": "PBE", "program": "dft", "in_general": "The crystal is relaxed with density functional theory in a plane-wave PAW code, using PBE, a GGA functional, with spin. DFT starts from a learned potential's guess (PET-MAD or PET-OMat) where that lies near the starting structure, and from the starting structure too where the guess goes far. A few collinear magnetic orders are tried wherever a moment survives, and the relaxation keeps the starting symmetry unless such an order lowers it. All this is at 0 K, for perfectly ordered crystals, without zero-point energy, spin–orbit coupling, a Hubbard U or long-range dispersion forces."}, "values": {"volume_Å3_per_atom": 12.47, "density_g_per_cm3": 8.97, "formation_energy_eV_per_atom": -1.978, "band_gap_eV": 2.1, "least_direct_gap_eV": 2.19, "magnetic_order": "none"}, "structure": {"cell": {"a": 5.568, "c": 13.93}, "sites": [["Ag", "6a", 0, 0, 0], ["Ta", "6a", 0, 0, 0.2527], ["O", "18b", -0.0009, 0.442, 0.4964]], "relaxed_in": "PBE", "starting_structure": "a measured one from the Crystallography Open Database", "before_relaxation": {"space_group": "R3c", "cell": {"a": 5.528, "c": 13.716}, "sites": [["Ag", "6a", 0, 0, 0], ["Ta", "6a", 0, 0, 0.2492], ["O", "18b", 0.0097, 0.4499, 0.4982]]}}, "measured": ["Measured at an unlisted temperature: a = 5.528 Å and c = 13.716 Å (Zeitschrift für Kristallographie 177, 53, 1986; COD 8103400). The relaxed volume is 3.0% larger. In the measured cell, the relaxed fractional coordinates put every atom within 0.06 Å of its measured place."], "notes_on_the_results": {"notes": ["Relaxed AgTaO₃: space group R3c, 10 atoms in the primitive cell, 12.47 Å³ per atom, 8.97 g/cm³", "Neighbours: Ag has 9 O (3 at 2.46, 3 at 2.80 and 3 at 2.89 Å) [3 more O at 3.10 Å]. Ta has 6 O (3 at 1.96 and 3 at 2.06 Å) [TaO₆ octahedron]. O has 2 Ta at 1.96 and 2.06 Å (161° apart) and 3 Ag (1 at 2.46, 1 at 2.80 and 1 at 2.89 Å). The shortest Ag–Ta distance is 3.41 Å, Ag–Ag 3.97 Å and Ta–Ta 3.97 Å.", "Formation energy: −1.978 eV per atom, from fcc Ag (space group Fm-3m), bcc Ta (space group Im-3m) and O₂ molecules.", "Magnetism: no moments survive from a start with parallel spins.", "Band gap (PBE): 2.10 eV, indirect, from a point near k = (0.53, 0, 0.11) to the zone-boundary point k = (0, 0.5, 1). The least direct gap is 2.19 eV, at the zone-boundary point k = (0, 0.5, 1). Here k is in the reciprocal axes of the conventional cell."]}, "run_times": {"this_calculation": ["PBE single point (10 atoms, 4×4×4 k-mesh, spin-polarised): 4 s on 4 vCPUs (AMD EPYC).", "PBE relaxation, 2 runs (10 atoms): 7 s (4×4×4 k-mesh, 8 steps) and 8 s (7×7×7 k-mesh, 2 steps) on 4 vCPUs (AMD EPYC).", "PBE single point with band energies, 2 runs (10 atoms, 4×4×4 k-mesh): 5 s (bands at 21 k-points) and 7 s (bands at 62 k-points) on 4 vCPUs (AMD EPYC).", "Together these used 2.1 vCPU-minutes."]}}